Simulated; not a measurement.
{"formula": "Zr4PTe4", "space_group": "C2/m", "property": "relaxed structure and formation energy", "method": {"name": "r²SCAN+rVV10", "program": "dft", "known_error": "On compounds with a large volume per atom in our tests, it missed measured formation enthalpies by 0.06 eV per atom and volumes by 1.7% on average. Its competing phases and elements may have used any of our builds. Put on one zero, their energies agreed within 0.13 meV per atom in nine of ten, but about one magnetic run in fifty ended in another state."}, "notes": ["A learned potential took the relaxation's first steps, and DFT finished it. No distortion of lower symmetry was looked for, except any that an order of spins or orbitals brings, so the crystal may be unstable against one.", "The values with spin–orbit coupling rest on a further run, with no atom moved. All the others leave it out.", "The hull is built from a list of measured and predicted phases of these elements, in the same method. Most of those were relaxed by a learned potential and then loosely by DFT, which in a few left the potential's cell as it was.", "In our tests the cohesive energies of 22 transition metals missed by 0.4 eV per atom on average, and a compound carries its elements' errors in proportion.", "The states at the Fermi level are averaged over about 0.1 eV.", "A label such as Zr1 counts that element's sites, in the structure's order.", "Our list of phases has no other structure of this formula, so none was compared."], "values": {"formation_energy_eV_per_atom": -1.235, "energy_above_hull_meV_per_atom": 0, "cohesive_energy_eV_per_atom": 5.4, "band_gap_eV": 0.0, "states_at_fermi_level_per_eV_per_atom": 0.3, "unenhanced_sommerfeld_coefficient_mJ_per_K2_per_mol_of_atoms": 0.72, "density_g_per_cm3": 6.58, "volume_Å3_per_atom": 25.4, "magnetic_order": "none", "formation_energy_with_spin_orbit_eV_per_atom": -1.229, "band_gap_with_spin_orbit_eV": 0.0, "states_at_fermi_level_with_spin_orbit_per_eV_per_atom": 0.31, "dimensions_of_bonding": 3, "is_polar": false, "nearest_neighbours_Å": {"Zr–P": 2.48, "Zr–Te": 2.9}, "neighbours": {"Zr1": "1 P at 2.48 Å, 5 Te (2 at 2.90, 2 at 2.95 and 1 at 3.11 Å) and 4 Zr (2 at 3.55 and 2 at 3.58 Å) [ZrPTe₅ octahedron, angles 81 to 98°]", "Zr2": "2 P at 2.56 Å (101° apart), 4 Te (1 at 2.92, 1 at 2.95 and 2 at 3.07 Å) and 5 Zr (1 at 3.26, 2 at 3.55 and 2 at 3.58 Å) [ZrP₂Te₄ octahedron, angles 80 to 101°]", "P": "6 Zr (2 at 2.48 and 4 at 2.56 Å)", "Te1": "5 Zr (3 at 2.95 and 2 at 3.07 Å)", "Te2": "4 Zr (2 at 2.90, 1 at 2.92 and 1 at 3.11 Å)"}, "lowest_mixture_of_other_formulas": [{"formula": "Zr5Te8", "space_group": "C2/m", "share_of_atoms": 0.481, "formation_energy_eV_per_atom": -1.08, "structure_is_by_analogy": true}, {"formula": "Zr2PTe", "space_group": "P6_3/mmc", "share_of_atoms": 0.444, "formation_energy_eV_per_atom": -1.396, "structure_is_by_analogy": true}, {"formula": "ZrTe", "space_group": "P-6m2", "share_of_atoms": 0.074, "formation_energy_eV_per_atom": -1.074, "structure_is_from": "the Materials Project"}], "energy_above_that_mixture_meV_per_atom": -15}, "structure": {"cell": {"a": 13.499, "b": 3.96, "c": 9.919, "beta": 120.45}, "sites": [["Zr", "4i", 0.1749, 0, 0.2631], ["Zr", "4i", 0.4214, 0, 0.0817], ["P", "2a", 0, 0, 0], ["Te", "4i", 0.1911, 0, 0.7989], ["Te", "4i", 0.3966, 0, 0.5902]], "relaxed_in": "r²SCAN+rVV10", "before_relaxation": {"source": "a guess, made by putting other elements into another crystal's structure, and relaxing or resizing it with learned potentials", "space_group": "C2/m", "cell": {"a": 13.588, "b": 3.956, "c": 10.05, "beta": 120.89}, "sites": [["Zr", "4i", 0.1798, 0, 0.2642], ["Zr", "4i", 0.4212, 0, 0.083], ["P", "2a", 0, 0, 0], ["Te", "4i", 0.191, 0, 0.8011], ["Te", "4i", 0.3948, 0, 0.5934]]}}, "notes_on_the_results": {"notes": ["Through its 1 P and 5 Te, Zr1 shares edges with 9 Zr, and corners with 4 Zr (Zr–P/Te–Zr 170 to 180°). Through its 2 P and 4 Te, Zr2 shares edges with 10 Zr, and corners with 5 Zr (Zr–P/Te–Zr 170 to 180°).", "The formation energy is relative to ω-Zr (lower in r²SCAN+rVV10 than its usual form), black P (measured enthalpies usually start from red P or else from white P, which lies higher) and trigonal Te.", "The relaxed crystal is itself among the listed phases, one built by analogy with a form of Zr₄GeTe₄.", "No lower state came from starting with parallel spins."]}, "run_times": {"relaxation_and_ground_state": ["The learned potential PET-MAD, first guess at the structure, which DFT may not use (9 atoms): 15 s on 4 vCPUs (AMD EPYC).", "r²SCAN+rVV10 single point, 2 runs (9 atoms): 11 s (144 k-points, light settings) and 18 s (48 k-points, spin-polarised) on 4 vCPUs (AMD EPYC).", "r²SCAN+rVV10 single point, 3 runs (9 atoms): from 9 s (144 k-points, spin-polarised, light settings) to 13 s (432 k-points) on 16 vCPUs (AMD EPYC), summing to 32 s.", "r²SCAN+rVV10 relaxation, 2 runs (9 atoms): 18 s (180 k-points, 8 steps) and 29 s (432 k-points, 5 steps) on 16 vCPUs (AMD EPYC).", "r²SCAN+rVV10 single point with band energies (9 atoms, 200 k-points, bands at 283 k-points): 19 s on 16 vCPUs (AMD EPYC).", "r²SCAN+rVV10 single point with density of states (9 atoms, 108 k-points, 864-point k-mesh for the density of states): 11 s on 16 vCPUs (AMD EPYC).", "r²SCAN+rVV10+SOC single point with density of states (9 atoms, 108 k-points, 864-point k-mesh for the density of states): 43 s on 16 vCPUs (AMD EPYC).", "Together these used 43 vCPU-minutes."]}}